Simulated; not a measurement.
{"formula": "Sr2MnPt4Ga3", "space_group": "P-4m2", "property": "electric field gradients and quadrupole couplings", "method": {"name": "r²SCAN", "program": "dft", "known_error": "These runs use the DFT code's usual PAW data, as the ground state did."}, "notes": ["The gradients are for atoms at rest. Vzz is the tensor's principal value of largest size. A coupling is the size of eQVzz/h, for the isotope's tabulated quadrupole moment Q (Stone, IAEA, INDC(NDS)-0833, 2021). A site's number counts its element's sites in the structure's order.", "Spin–orbit coupling is left out, which can move the gradients at and beside Pt. In our tests it moved some heavy elements' by next to nothing, and Bi's in Bi₂Se₃ by over half.", "The gradients are those of the magnetic state, whose order, uneven filling of the orbitals or slight distortion can give a site a gradient or an asymmetry that the structure's symmetry forbids. Where it makes a site's atoms differ, the largest is given. An NQR line leaves out the hyperfine field of that order, which would split it.", "The remaining notes are on the crystal's structure and ground state.", "r²SCAN can give a metal moments that are too large, or that the real one lacks, and can choose the wrong order."], "caution": "Some of these results are doubtful; see the notes after them.", "structure": {"cell": {"a": 4.25, "c": 10.875}, "sites": [["Sr", "2g", 0, 0.5, 0.2526], ["Mn", "1a", 0, 0, 0], ["Pt", "1c", 0.5, 0.5, 0.5], ["Pt", "1d", 0, 0, 0.5], ["Pt", "2g", 0, 0.5, 0.8643], ["Ga", "1b", 0.5, 0.5, 0], ["Ga", "2g", 0, 0.5, 0.6293]], "relaxed_in": "r²SCAN", "starting_structure": "a calculated one from the Alexandria database"}, "values": {"sites": {"Sr": {"Vzz_1e21_V_per_m2": 1.96, "asymmetry": 0.47, "isotope": "87Sr", "quadrupole_coupling_size_MHz": 14.4, "highest_NQR_line_MHz": 2.36}, "Mn": {"Vzz_1e21_V_per_m2": 1.74, "asymmetry": 0.0, "isotope": "55Mn", "quadrupole_coupling_size_MHz": 13.9, "highest_NQR_line_MHz": 4.17}, "Pt1": {"Vzz_1e21_V_per_m2": 5.79, "asymmetry": 0.0, "Vzz_axis": "along c"}, "Pt2": {"Vzz_1e21_V_per_m2": 4.43, "asymmetry": 0.0, "Vzz_axis": "along c"}, "Pt3": {"Vzz_1e21_V_per_m2": -18.1, "asymmetry": 0.85, "Vzz_axis": "along c (towards a neighbouring Ga)"}, "Ga1": {"Vzz_1e21_V_per_m2": -1.68, "asymmetry": 0.0, "isotope": "69Ga", "quadrupole_coupling_size_MHz": 6.93, "highest_NQR_line_MHz": 3.46}, "Ga2": {"Vzz_1e21_V_per_m2": -4.92, "asymmetry": 0.09, "isotope": "69Ga", "quadrupole_coupling_size_MHz": 20.3, "highest_NQR_line_MHz": 10.2}}}, "ground_state": {"method": "r²SCAN", "program": "dft", "energy_above_hull_meV_per_atom": 9, "magnetic_order": "antiferromagnetic"}, "notes_on_the_results": {"notes": ["By Löwdin's projections in the DFT code, Pt1's d orbitals hold 9.00 electrons, and dxy + dx²−y² − (dxz + dyz)/2 − dz² is −0.10, with z along the axis of Vzz; Pt2's d orbitals hold 9.00 electrons, and dxy + dx²−y² − (dxz + dyz)/2 − dz² is −0.09, with z along the axis of Vzz; Pt3's d orbitals hold 9.09 electrons, and dxy + dx²−y² − (dxz + dyz)/2 − dz² is +0.07, with z along the axis of Vzz. These counts move charge from anions to cations, so they compare only between sites with like neighbours, and to about 0.03 electron. A positive imbalance makes Vzz more positive, but uneven p orbitals, which aren't counted, often outweigh it.", "The gradient at Pt1, Pt2 and Pt3 is what is left of large parts that cancel.", "At Sr, Mn, Ga1 and Ga2, a coarser mesh of k-points may change the gradient by up to a quarter, or by 0.04 × 10²¹ V/m² where it is small.", "We haven't compared a gradient at Pt1, Pt2 and Pt3 with measurement, so the known error doesn't cover it.", "Where the asymmetry is near 1, Vzz's sign and axis say little."]}, "run_times": {"this_property": ["r²SCAN single point with electric field gradients (20 atoms, 512 k-points, spin-polarised): 5.5 min on 16 vCPUs (Intel Xeon).", "r²SCAN single point with electric field gradients on a coarser k-mesh as a check (20 atoms, 243 k-points, spin-polarised): 3.4 min on 4 vCPUs (Intel Xeon).", "r²SCAN single point (20 atoms, 243 k-points, spin-polarised): 81 s on 16 vCPUs (AMD EPYC).", "Together these used 2.0 vCPU-hours."]}}